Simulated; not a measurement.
{"material": "amorphous SiO₂/largely crystalline HfO₂ with an oxide layer of 75% Ac and 25% Ga", "family": "dipole layers between amorphous silica and largely crystalline hafnia", "design": {"dopant": "Ac", "codopant": "Ga", "share": 25}, "added_cations_1e14_per_cm2": {"Ac": 5.44, "Ga": 1.81}, "method": "Learned potentials made this structure. NEP89 quenched the two films, and PET-MAD relaxed them, and then, with every mass set to 25 u, melted the middle of the stack at 5000 K, held it at 3200 K for 4.5 ps, cooled it to 1400 K in 9 ps and then to 100 K, and relaxed it. r²SCAN at 500 eV (PAW, Γ point, dipole correction) then relaxed it for up to 12 steps, towards 0.12 eV/Å. Atoms tagged 0 stayed where the potentials put them, and those tagged 2 moved as one body. The undoped stacks' and crystalline oxides' values were calculated beforehand in the DFT code, with the same PAW files. A threshold shift is the vacuum step of a blank, which is the same stack with a layer of HfO₂, less this stack's.", "check_against_measurements": "This method missed its check: for six elements, differences between mean shifts were 0.32 V off, where 0.25 was allowed and predicting no change gives 0.44. That supports a large change's direction, and not its size. The other quantities are unchecked. No measured shift was compared for Ac. No measured shift was compared for Ga.", "limits": "There is no silicon channel, gate metal or fixed charge, and the layer was put at the interface by hand. The potentials have no explicit long-range electrostatics. PET-MAD's energies favour large dipoles more than r²SCAN's do, so it probably exaggerates differences between layers. The slab's free faces can set its gap. The melt's height is fixed by an assumed volume for each oxide, which the added thickness mostly repeats.", "note": "This is one small glass. Its step scatters from glass to glass by 0.6 to 1.2 V, depending on the layer, so only the mean of many is a prediction. A state's shares are as the DFT code divides it among the atoms, and another division would give other shares.", "zero_of_the_shifts": "The blank only adds HfO₂ to HfO₂, which should shift nothing, yet its vacuum step lies 0.26 ± 0.05 V from that of the stack with no layer, for an unknown cause. So the zero of these shifts is unsure by about that much, and those from the blank were mostly more negative than the measured ones.", "threshold_shift_of_all_cells_V": {"mean": -0.491, "standard_error": 0.072, "cells": 126, "mean_from_the_stack_with_no_layer": -0.238}, "r2SCAN": {"vacuum_step_hafnia_less_silica_eV": -1.226, "slab_gap_eV": 3.808, "highest_filled_state_shares": {"O": 0.95, "Si": 0.01, "Hf": 0.01, "Ac": 0.02, "Ga": 0.01}, "lowest_empty_state_shares": {"O": 0.39, "Si": 0.0, "Hf": 0.61, "Ac": 0.0, "Ga": 0.0}, "threshold_shift_V": -0.698, "largest_force_left_eV_per_angstrom": 0.095, "dopants": {"Ac": {"effective_coordination_number": 5.24, "oxygen_bond_angstrom": 2.516, "share_of_its_oxygens_on_Si": 0.38, "share_of_its_oxygens_on_Hf": 0.5}, "Ga": {"effective_coordination_number": 4.39, "oxygen_bond_angstrom": 1.898, "share_of_its_oxygens_on_Si": 0.56, "share_of_its_oxygens_on_Hf": 0.22}}, "Si_O_Si_bridges": 43, "oxygens_on_one_Si": 10, "O_O_bonds": 0}, "structure_from_the_learned_potentials": {"cell_angstrom": [10.5, 10.5, 30.0], "elements": "O O O O O Si O Si O O O O Si O Si O Si O Si O O O O Si O Si Si Si O Si O O O Si O Si Si O Si Si O O Si O O Si O Si O O O O O O O Si Si O O O O Si O O O O O O Si O O Si O O O O Hf O Hf Hf Hf Hf O O O O O O O Hf O O O O O O Hf O Hf Hf O O O O O O Hf O O O O Hf O Hf O O O Hf O Hf O O O O Hf O O O O O Hf Hf Hf O O Hf Hf O O Hf O Hf Hf Hf O O O Ac Ac O O O Ac Ac Ga O Ac Ga O Ac O O O O", "tags": "11101000101010011001111111101001000111111101001000110011101000000100001011211122222121222121112122121111212211212121222222112212221211111211211211111111111111111111", "positions_angstrom": [[3.561, 2.178, 10.058], [2.259, 7.655, 10.044], [9.138, 5.663, 12.73], [7.817, 4.798, 8.229], [0.013, 3.459, 12.378], [1.522, 1.25, 6.478], [5.402, 3.393, 7.972], [4.64, 0.647, 6.609], [5.682, 1.546, 13.37], [2.52, 8.545, 5.658], [4.05, 4.686, 10.021], [1.077, 5.396, 6.959], [4.216, 0.739, 9.627], [9.558, 6.74, 8.19], [8.636, 4.002, 7.072], [9.191, 1.096, 9.176], [1.226, 7.402, 11.26], [3.071, 0.876, 6.364], [10.462, 2.067, 8.831], [1.885, 8.191, 12.513], [2.038, 9.728, 14.626], [9.531, 4.886, 10.187], [5.619, 3.07, 11.398], [8.53, 8.056, 11.034], [9.754, 0.726, 11.697], [0.62, 10.418, 14.111], [0.38, 2.058, 16.309], [1.106, 8.886, 6.375], [7.988, 8.036, 12.539], [4.436, 5.568, 5.977], [0.708, 10.421, 5.915], [0.688, 2.347, 10.286], [4.964, 9.688, 5.975], [10.241, 6.297, 6.77], [1.336, 2.779, 5.872], [6.012, 1.511, 11.77], [4.071, 3.408, 10.998], [5.169, 0.427, 10.908], [2.84, 8.503, 13.797], [8.634, 0.498, 10.555], [3.149, 7.137, 14.582], [7.851, 6.889, 10.108], [2.011, 4.146, 6.505], [10.043, 9.214, 13.982], [1.316, 8.785, 8.002], [4.153, 4.334, 8.456], [3.434, 3.653, 12.458], [5.995, 3.208, 6.448], [0.04, 7.7, 5.992], [4.352, 5.691, 7.598], [10.194, 7.902, 11.033], [8.202, 9.479, 10.329], [7.597, 3.036, 6.342], [9.241, 5.176, 6.103], [3.023, 10.158, 9.64], [0.329, 1.925, 11.84], [10.112, 4.943, 11.705], [9.753, 3.099, 7.814], [7.488, 1.398, 11.226], [5.626, 4.54, 5.583], [3.855, 8.33, 7.897], [4.02, 8.399, 6.267], [4.667, 7.1, 5.531], [5.421, 1.825, 5.843], [1.115, 1.322, 8.023], [1.07, 5.796, 11.663], [2.792, 3.655, 7.858], [5.012, 0.698, 8.193], [2.661, 8.774, 8.919], [3.067, 4.83, 5.463], [8.084, 7.223, 15.041], [8.626, 5.834, 9.158], [5.598, 2.626, 17.339], [0.845, 2.546, 19.653], [2.268, 2.051, 24.536], [4.276, 9.217, 13.616], [4.072, 9.288, 20.316], [5.766, 5.664, 20.832], [7.518, 8.449, 24.109], [2.266, 5.863, 23.014], [0.517, 8.45, 24.112], [0.518, 3.198, 24.111], [7.518, 6.976, 22.721], [9.221, 0.393, 20.918], [0.517, 9.7, 22.527], [0.452, 0.08, 18.881], [0.518, 1.727, 22.721], [5.768, 7.304, 24.535], [0.518, 4.45, 22.528], [5.863, 6.893, 18.806], [9.265, 9.743, 24.482], [5.586, 4.73, 14.568], [4.216, 8.009, 18.577], [6.266, 9.481, 15.707], [9.266, 2.051, 24.535], [7.627, 5.576, 18.795], [4.018, 8.449, 24.112], [7.516, 1.726, 22.721], [5.597, 1.575, 19.057], [5.767, 5.862, 23.013], [5.846, 8.288, 20.515], [5.823, 6.249, 16.761], [3.672, 2.591, 19.517], [6.026, 3.122, 20.277], [2.267, 7.302, 24.537], [9.197, 8.404, 20.64], [5.766, 0.613, 23.011], [9.267, 7.302, 24.536], [5.712, 0.342, 20.808], [9.598, 2.119, 17.316], [4.015, 4.448, 22.53], [0.667, 9.266, 20.468], [7.517, 9.7, 22.525], [4.81, 4.397, 16.566], [4.015, 9.699, 22.528], [4.07, 0.2, 18.603], [2.265, 9.744, 24.485], [2.266, 0.614, 23.012], [0.518, 6.977, 22.722], [9.267, 0.614, 23.01], [5.767, 2.053, 24.536], [5.766, 4.494, 24.487], [4.491, 5.193, 18.658], [2.276, 5.133, 20.572], [7.517, 3.198, 24.112], [4.017, 1.726, 22.722], [9.274, 5.651, 20.902], [4.017, 6.975, 22.725], [7.515, 4.45, 22.528], [2.264, 4.493, 24.488], [7.499, 4.475, 20.462], [9.267, 5.863, 23.012], [7.482, 9.548, 20.383], [7.525, 0.614, 18.866], [0.081, 5.272, 18.637], [2.238, 1.262, 18.954], [4.18, 4.284, 20.413], [9.267, 4.492, 24.485], [2.309, 0.276, 20.784], [9.46, 1.485, 19.238], [5.768, 9.744, 24.484], [0.356, 4.325, 20.357], [9.255, 6.998, 19.152], [4.017, 3.198, 24.112], [1.166, 1.116, 13.03], [8.988, 3.184, 20.178], [3.919, 2.821, 15.182], [9.082, 5.211, 16.211], [2.297, 6.588, 18.218], [2.428, 8.224, 20.62], [0.38, 3.482, 15.553], [0.533, 7.921, 18.996], [8.493, 9.238, 16.37], [1.956, 4.866, 14.308], [4.886, 3.273, 13.699], [10.465, 0.778, 15.339], [4.43, 0.433, 15.476], [9.398, 7.319, 13.715], [1.813, 1.652, 16.992], [5.85, 7.326, 14.387], [2.96, 5.03, 16.475], [9.442, 7.236, 17.181], [0.163, 6.31, 14.775], [7.531, 8.27, 18.64]]}, "structure_after_r2SCAN": {"cell_angstrom": [10.5, 10.5, 30.0], "elements": "O O O O O Si O Si O O O O Si O Si O Si O Si O O O O Si O Si Si Si O Si O O O Si O Si Si O Si Si O O Si O O Si O Si O O O O O O O Si Si O O O O Si O O O O O O Si O O Si O O O O Hf O Hf Hf Hf Hf O O O O O O O Hf O O O O O O Hf O Hf Hf O O O O O O Hf O O O O Hf O Hf O O O Hf O Hf O O O O Hf O O O O O Hf Hf Hf O O Hf Hf O O Hf O Hf Hf Hf O O O Ac Ac O O O Ac Ac Ga O Ac Ga O Ac O O O O", "tags": "11101000101010011001111111101001000111111101001000110011101000000100001011211122222121222121112122121111212211212121222222112212221211111211211211111111111111111111", "positions_angstrom": [[3.577, 2.173, 10.077], [2.28, 7.623, 10.006], [9.145, 5.705, 12.704], [7.817, 4.798, 8.229], [0.001, 3.463, 12.342], [1.522, 1.25, 6.478], [5.402, 3.393, 7.972], [4.64, 0.647, 6.609], [5.755, 1.652, 13.318], [2.52, 8.545, 5.658], [4.063, 4.693, 10.015], [1.077, 5.396, 6.959], [4.238, 0.736, 9.644], [9.558, 6.74, 8.19], [8.636, 4.002, 7.072], [9.189, 1.106, 9.153], [1.248, 7.403, 11.233], [3.071, 0.876, 6.364], [10.462, 2.067, 8.831], [1.905, 8.264, 12.434], [2.093, 9.746, 14.581], [9.542, 4.904, 10.178], [5.736, 3.059, 11.208], [8.56, 8.06, 10.982], [9.879, 0.674, 11.614], [0.697, 10.468, 14.058], [0.483, 2.135, 16.257], [1.106, 8.886, 6.375], [8.034, 8.089, 12.485], [4.436, 5.568, 5.977], [0.708, 10.421, 5.915], [0.709, 2.385, 10.253], [4.964, 9.688, 5.975], [10.241, 6.297, 6.77], [1.336, 2.779, 5.872], [6.086, 1.54, 11.728], [4.162, 3.407, 10.982], [5.248, 0.435, 10.876], [2.913, 8.577, 13.688], [8.692, 0.473, 10.54], [3.266, 7.193, 14.421], [7.836, 6.899, 10.075], [2.011, 4.146, 6.505], [10.091, 9.307, 13.896], [1.316, 8.785, 8.002], [4.153, 4.334, 8.456], [3.612, 3.688, 12.465], [5.995, 3.208, 6.448], [0.04, 7.7, 5.992], [4.352, 5.691, 7.598], [10.219, 7.89, 10.963], [8.245, 9.47, 10.25], [7.597, 3.036, 6.342], [9.241, 5.176, 6.103], [3.045, 10.148, 9.649], [0.369, 1.943, 11.806], [10.122, 4.965, 11.704], [9.753, 3.099, 7.814], [7.592, 1.355, 11.3], [5.626, 4.54, 5.583], [3.855, 8.33, 7.897], [4.02, 8.399, 6.267], [4.667, 7.1, 5.531], [5.421, 1.825, 5.843], [1.115, 1.322, 8.023], [1.096, 5.802, 11.641], [2.792, 3.655, 7.858], [5.012, 0.698, 8.193], [2.661, 8.774, 8.919], [3.067, 4.83, 5.463], [8.177, 7.366, 14.998], [8.626, 5.834, 9.158], [5.776, 2.75, 17.328], [1.0, 2.665, 19.581], [2.43, 2.145, 24.49], [4.319, 9.336, 13.492], [4.234, 9.398, 20.259], [5.933, 5.765, 20.8], [7.68, 8.543, 24.063], [2.428, 5.956, 22.968], [0.68, 8.544, 24.066], [0.68, 3.292, 24.065], [7.68, 7.07, 22.675], [9.404, 0.488, 20.882], [0.679, 9.794, 22.481], [0.614, 0.19, 18.842], [0.68, 1.821, 22.676], [5.931, 7.398, 24.489], [0.68, 4.544, 22.483], [6.026, 6.997, 18.735], [9.428, 9.837, 24.437], [5.773, 4.82, 14.542], [4.391, 8.128, 18.546], [6.311, 9.571, 15.666], [9.429, 2.145, 24.489], [7.784, 5.668, 18.747], [4.18, 8.542, 24.066], [7.679, 1.82, 22.675], [5.747, 1.684, 19.008], [5.929, 5.956, 22.967], [6.0, 8.396, 20.499], [6.002, 6.334, 16.733], [3.823, 2.693, 19.482], [6.188, 3.231, 20.223], [2.429, 7.396, 24.492], [9.332, 8.505, 20.603], [5.929, 0.707, 22.965], [9.43, 7.396, 24.491], [5.854, 0.45, 20.773], [9.702, 2.136, 17.269], [4.178, 4.542, 22.484], [0.801, 9.382, 20.419], [7.679, 9.793, 22.48], [4.962, 4.507, 16.534], [4.178, 9.792, 22.482], [4.212, 0.314, 18.54], [2.427, 9.838, 24.44], [2.429, 0.707, 22.966], [0.68, 7.071, 22.676], [9.43, 0.708, 22.964], [5.93, 2.147, 24.49], [5.929, 4.588, 24.442], [4.647, 5.299, 18.625], [2.439, 5.228, 20.548], [7.68, 3.292, 24.066], [4.18, 1.82, 22.676], [9.424, 5.763, 20.869], [4.179, 7.069, 22.679], [7.677, 4.543, 22.482], [2.427, 4.587, 24.442], [7.66, 4.581, 20.414], [9.43, 5.957, 22.967], [7.629, 9.643, 20.332], [7.68, 0.721, 18.846], [0.234, 5.391, 18.622], [2.39, 1.372, 18.901], [4.348, 4.385, 20.362], [9.429, 4.586, 24.439], [2.463, 0.398, 20.74], [9.622, 1.592, 19.205], [5.93, 9.838, 24.439], [0.507, 4.434, 20.306], [9.41, 7.107, 19.085], [4.18, 3.292, 24.067], [1.247, 1.165, 12.976], [9.149, 3.288, 20.145], [4.062, 2.938, 15.2], [9.101, 5.342, 16.104], [2.446, 6.699, 18.208], [2.584, 8.35, 20.572], [0.459, 3.56, 15.515], [0.671, 8.044, 18.969], [8.582, 9.39, 16.331], [2.067, 4.952, 14.285], [5.041, 3.36, 13.726], [10.58, 0.85, 15.285], [4.456, 0.522, 15.458], [9.469, 7.415, 13.66], [1.924, 1.734, 16.936], [5.932, 7.479, 14.308], [3.131, 5.169, 16.432], [9.577, 7.354, 17.128], [0.244, 6.416, 14.65], [7.669, 8.375, 18.608]]}, "run_times": ["melt and quench of 2 cells with the learned potential PET-MAD, 64 runs (164 atoms): 3,773 to 7,438 s each on 4 vCPUs (AMD EPYC).", "r²SCAN relaxation, 128 runs (164 atoms): 340 to 8,489 s each on 16 vCPUs (AMD EPYC, Intel Xeon).", "HSE06 single point, 4 runs (164 atoms): 819 to 1,460 s each on 16 vCPUs (AMD EPYC)."]}